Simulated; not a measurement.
{"formula": "Sr2FeCrO6", "space_group": "P1", "property": "electric field gradients and quadrupole couplings", "method": {"name": "r²SCAN+U (U = 2.5 eV on Fe and 1 eV on Cr)", "program": "dft", "known_error": "In our tests on 74 crystals, none a known magnet or with a U, 83 quadrupole couplings lay typically 10% from the measured ones, but small ones can be far off, and in four salts with nearly degenerate d orbitals Fe's Mössbauer splittings were mostly 1.6 to 3 times too large."}, "notes": ["The gradients are for atoms at rest. Vzz is the tensor's principal value of largest size. A coupling is the size of eQVzz/h, for the isotope's tabulated quadrupole moment Q (Stone, IAEA, INDC(NDS)-0833, 2021). A site's number counts its element's sites in the structure's order.", "The gradients are those of the magnetic state, whose order, uneven filling of the orbitals or slight distortion can give a site a gradient or an asymmetry that the structure's symmetry forbids. Where it makes a site's atoms differ, the largest is given. An NQR line leaves out the hyperfine field of that order, which would split it.", "The remaining notes are on the crystal's structure and ground state.", "In our tests on oxides, the gap in r²SCAN with a U missed measured ones by 0.5 eV on average, and was about as often too wide as too narrow.", "r²SCAN+U can choose the wrong magnetic order, or give one to a crystal that really has none.", "With a U, an order of the d orbitals can distort a crystal far more than it really does."], "caution": "The crystal's structure or ground state is in some doubt; see the notes after the results.", "values": {"sites": {"Sr1": {"Vzz_1e21_V_per_m2": -1.94, "asymmetry": 0.5, "isotope": "87Sr", "quadrupole_coupling_size_MHz": 14.3, "highest_NQR_line_MHz": 2.34}, "Sr2": {"Vzz_1e21_V_per_m2": -1.97, "asymmetry": 0.72, "isotope": "87Sr", "quadrupole_coupling_size_MHz": 14.5, "highest_NQR_line_MHz": 2.31}, "Fe": {"Vzz_1e21_V_per_m2": 3.05, "asymmetry": 0.17}, "Cr": {"Vzz_1e21_V_per_m2": 5.13, "asymmetry": 0.2, "isotope": "53Cr", "quadrupole_coupling_size_MHz": 18.6, "highest_NQR_line_MHz": 9.36}, "O1": {"Vzz_1e21_V_per_m2": 7.52, "asymmetry": 0.35, "Vzz_axis": "along its bonds to Cr and Fe", "isotope": "17O", "quadrupole_coupling_size_MHz": 4.65, "highest_NQR_line_MHz": 1.36}, "O2": {"Vzz_1e21_V_per_m2": 4.06, "asymmetry": 0.04, "Vzz_axis": "towards a neighbouring Cr", "isotope": "17O", "quadrupole_coupling_size_MHz": 2.51, "highest_NQR_line_MHz": 0.754}, "O3": {"Vzz_1e21_V_per_m2": 5.61, "asymmetry": 0.06, "Vzz_axis": "towards a neighbouring Fe", "isotope": "17O", "quadrupole_coupling_size_MHz": 3.47, "highest_NQR_line_MHz": 1.04}, "O4": {"Vzz_1e21_V_per_m2": 6.91, "asymmetry": 0.42, "Vzz_axis": "along its bonds to Cr and Fe", "isotope": "17O", "quadrupole_coupling_size_MHz": 4.28, "highest_NQR_line_MHz": 1.24}, "O5": {"Vzz_1e21_V_per_m2": 6.53, "asymmetry": 0.74, "Vzz_axis": "towards a neighbouring Cr", "isotope": "17O", "quadrupole_coupling_size_MHz": 4.04, "highest_NQR_line_MHz": 1.12}, "O6": {"Vzz_1e21_V_per_m2": 7.47, "asymmetry": 0.21, "Vzz_axis": "along its bonds to Cr and Fe", "isotope": "17O", "quadrupole_coupling_size_MHz": 4.62, "highest_NQR_line_MHz": 1.37}}}, "structure": {"cell": {"a": 5.433, "b": 5.433, "c": 5.442, "alpha": 118.97, "beta": 118.97, "gamma": 91.7}, "sites": [["Sr", "1a", 0, 0, 0], ["Sr", "1a", 0.4989, 0.5003, 0.9994], ["Fe", "1a", 0.7516, 0.2527, 0.5066], ["Cr", "1a", 0.2552, 0.7546, 0.5091], ["O", "1a", 0.0084, 0.0005, 0.4976], ["O", "1a", 0.0123, 0.5223, 0.5046], ["O", "1a", 0.4595, 0.957, 0.4461], ["O", "1a", 0.4882, 0.501, 0.4922], ["O", "1a", 0.5014, 0.9999, 0.9755], ["O", "1a", 0.9798, 0.4833, 0.9935]], "relaxed_in": "r²SCAN+U (U = 2.5 eV on Fe and 1 eV on Cr)", "starting_structure": "a calculated one from the Alexandria database"}, "ground_state": {"method": "r²SCAN+U", "program": "dft", "energy_above_hull_meV_per_atom": 70, "magnetic_order": "antiferromagnetic"}, "notes_on_the_results": {"notes": ["By Löwdin's projections, O1's p orbital along the axis of Vzz holds 1.57 electrons, and the two across it 1.72 each on average; O4's p orbital along the axis of Vzz holds 1.57 electrons, and the two across it 1.71 each on average; O6's p orbital along the axis of Vzz holds 1.57 electrons, and the two across it 1.73 each on average. These counts move charge from anions to cations, so they compare only between sites with like neighbours, and to about 0.03 electron. In our tests an imbalance of under 0.2 electron followed the gradient poorly.", "The remaining notes are on the crystal's structure and ground state.", "The crystal's structure is within 0.1 Å of space group Cm.", "The crystal's relaxation began in space group I4/mmm with 10 atoms in the primitive cell, and didn't keep that symmetry.", "The electrons with a U may settle in several states, and this is the lowest that a search found in this cell."]}, "run_times": {"this_property": ["r²SCAN+U single point with electric field gradients (20 atoms, 192 k-points, spin-polarised): 2.2 min on 16 vCPUs (AMD EPYC).", "r²SCAN+U single point (20 atoms, 192 k-points, spin-polarised): 2.0 min on 16 vCPUs (AMD EPYC).", "Together these used 67 vCPU-minutes."]}}